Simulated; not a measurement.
{"formula": "BaPb2MnCl8", "space_group": "P2/m", "property": "refractive index and optical absorption", "method": {"name": "r²SCAN+U+rVV10 by independent particles, moved to HSE06's gap, without excitons, local fields, phonons or spin–orbit coupling", "program": "dft", "known_error": "We have no test on magnets, and in our tests on 54 other crystals with direct gaps over 1.2 eV, it missed the refractive index measured below the gap by 3% on average."}, "notes": ["In a magnet one shift for all transitions is crude, and those within an ion's own shell, which colour many such crystals, are missing. If p, d or f levels of Pb form a band edge, spin–orbit coupling mixes them, which can brighten a weak or forbidden transition, though not one that parity forbids, and can shrink the spread between polarisations.", "Spin–orbit coupling, which is left out, narrows the band gap by an estimated 0.59 eV, and may move the onsets by as much.", "The onsets share the error of HSE06's gap. In our tests on 44 magnetic insulators of 3d metals, HSE06 missed the measured gap, mostly an edge of absorption, by 0.7 eV on average, and was usually too wide.", "The remaining notes are on the crystal's structure and ground state.", "In our tests on five chlorides and bromides, the gap in r²SCAN with a U was up to 1.5 eV too narrow.", "With spin–orbit coupling a gap in r²SCAN+U+rVV10 is usually too narrow, so it needn't be nearer the real one than the gap without.", "r²SCAN+U+rVV10 can choose the wrong magnetic order, or give one to a crystal that really has none."], "structure": {"cell": {"a": 6.474, "b": 8.69, "c": 6.394, "beta": 90.32}, "sites": [["Ba", "1a", 0, 0, 0], ["Pb", "2l", 0.5, 0.2682, 0.5], ["Mn", "1b", 0, 0.5, 0], ["Cl", "2m", 0.2555, 0, 0.6069], ["Cl", "2n", 0.2249, 0.5, 0.6666], ["Cl", "4o", 0.2376, 0.2884, 0.1352]], "relaxed_in": "r²SCAN+U+rVV10 (U = 1.7 eV on Mn)", "starting_structure": "a calculated one from the Alexandria database"}, "values": {"refractive_index_at_long_wavelengths": 1.89, "electronic_permittivity": 3.59, "refractive_index_at_589_nm": 1.94, "refractive_index_at_589_nm_by_polarisation": {"at 26° from c": 1.91, "at 26° from a": 1.96, "along b": 1.97}, "birefringence_at_long_wavelengths": 0.051, "birefringence_at_589_nm": 0.053, "abbe_number": 25, "onset_of_direct_absorption_at_1_per_μm_eV": 4.65, "onset_above_band_gap_eV": 0.4, "onset_of_direct_absorption_at_10_per_μm_eV": 5.05, "direct_absorption_at_589_nm_per_μm": 0, "efficiency_of_an_ideal_solar_cell_0.5_μm_thick_by_direct_absorption_percent": 0.0}, "ground_state": {"method": "r²SCAN+U+rVV10", "program": "dft", "energy_above_hull_meV_per_atom": 92, "magnetic_order": "antiferromagnetic"}, "notes_on_the_results": {"notes": ["Every transition is moved up by 0.62 eV, which makes the least direct gap 4.25 eV, as in HSE06. That is also its band gap.", "The transition across r²SCAN+U+rVV10's least direct gap is forbidden or nearly so: its Kane energy 2|p|²/m is under 0.01 eV. The first transition at that point whose mean Kane energy is 1 eV or more lies 0.92 eV higher.", "Direct absorption that is under 1 per μm, but can still matter in a thick piece, begins at the least direct gap of 4.25 eV.", "Some polarisation reaches 1 per μm at 4.61 eV, and at 4.74 eV all of them do, a spread of 0.13 eV. The first polarisation lies nearly perpendicular to the ab plane and the last along b, 90° apart.", "Up to 11 eV, the mean ε₂, smoothed by 0.1 eV, has a peak of 5.7 at 6.5 eV."]}, "run_times": {"this_property": ["HSE06 single point with band energies (24 atoms, 8 k-points, bands at 4 k-points, spin-polarised): 48 s on 32 vCPUs (Intel Xeon).", "r²SCAN+U+rVV10 single point with independent-particle optics (24 atoms, 54 k-points, 255 bands, k·p interpolation between the k-points, spin-polarised): 3.0 min on 16 vCPUs (Intel Xeon).", "r²SCAN+U+rVV10 single point with independent-particle optics (24 atoms, 54 k-points, 1 k-point for the optics, 81 empty bands, spin-polarised): 78 s on 16 vCPUs (Intel Xeon).", "Together these used 94 vCPU-minutes."]}}